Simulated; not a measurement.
{"material": "amorphous SiO₂/largely crystalline HfO₂ with an oxide layer of 75% Al and 25% Ca", "family": "dipole layers between amorphous silica and largely crystalline hafnia", "design": {"dopant": "Ca", "codopant": "Al", "share": 75}, "added_cations_1e14_per_cm2": {"Al": 5.44, "Ca": 1.81}, "method": "Learned potentials made this structure. NEP89 quenched the two films, and PET-MAD relaxed them, and then, with every mass set to 25 u, melted the middle of the stack at 5000 K, held it at 3200 K for 4.5 ps, cooled it to 1400 K in 9 ps and then to 100 K, and relaxed it. r²SCAN at 500 eV (PAW, Γ point, dipole correction) then relaxed it for up to 12 steps, towards 0.12 eV/Å. Atoms tagged 0 stayed where the potentials put them, and those tagged 2 moved as one body. The undoped stacks' and crystalline oxides' values were calculated beforehand in the DFT code, with the same PAW files. A threshold shift is the vacuum step of a blank, which is the same stack with a layer of HfO₂, less this stack's.", "check_against_measurements": "This method missed its check: for six elements, differences between mean shifts were 0.32 V off, where 0.25 was allowed and predicting no change gives 0.44. That supports a large change's direction, and not its size. The other quantities are unchecked. Measured with Al alone, in other stacks: +40 mV for each 10¹⁴/cm² (Suarez-Segovia et al., IEEE Electron Device Letters), and +0.12 V for 0.56 nm of its oxide (Zheng et al., IEEE Transactions on Electron Devices, 2022). No measured shift was compared for Ca.", "limits": "There is no silicon channel, gate metal or fixed charge, and the layer was put at the interface by hand. The potentials have no explicit long-range electrostatics. PET-MAD's energies favour large dipoles more than r²SCAN's do, so it probably exaggerates differences between layers. The slab's free faces can set its gap. The melt's height is fixed by an assumed volume for each oxide, which the added thickness mostly repeats.", "note": "This is one small glass. Its step scatters from glass to glass by 0.6 to 1.2 V, depending on the layer, so only the mean of many is a prediction. A state's shares are as the DFT code divides it among the atoms, and another division would give other shares.", "zero_of_the_shifts": "The blank only adds HfO₂ to HfO₂, which should shift nothing, yet its vacuum step lies 0.26 ± 0.05 V from that of the stack with no layer, for an unknown cause. So the zero of these shifts is unsure by about that much, and those from the blank were mostly more negative than the measured ones. This layer's mean shift is negative from the blank and positive from the stack with no layer, so the calculation doesn't show which way it moves a threshold.", "threshold_shift_of_all_cells_V": {"mean": -0.211, "standard_error": 0.076, "cells": 126, "mean_from_the_stack_with_no_layer": 0.06}, "r2SCAN": {"vacuum_step_hafnia_less_silica_eV": -2.939, "slab_gap_eV": 2.921, "highest_filled_state_shares": {"O": 0.95, "Si": 0.03, "Hf": 0.0, "Ca": 0.02, "Al": 0.01}, "lowest_empty_state_shares": {"O": 0.4, "Si": 0.0, "Hf": 0.6, "Ca": 0.0, "Al": 0.0}, "threshold_shift_V": 1.347, "largest_force_left_eV_per_angstrom": 0.074, "dopants": {"Al": {"effective_coordination_number": 3.99, "oxygen_bond_angstrom": 1.766, "share_of_its_oxygens_on_Si": 0.5, "share_of_its_oxygens_on_Hf": 0.64}, "Ca": {"effective_coordination_number": 4.23, "oxygen_bond_angstrom": 2.271, "share_of_its_oxygens_on_Si": 0.44, "share_of_its_oxygens_on_Hf": 0.78}}, "Si_O_Si_bridges": 38, "oxygens_on_one_Si": 20, "O_O_bonds": 0}, "structure_from_the_learned_potentials": {"cell_angstrom": [10.5, 10.5, 28.0], "elements": "O O O Si O Si O Si O O O Si Si O Si O Si O O Si O O O Si Si O O O Si Si O Si O Si O Si O Si O Si O O Si O Si O O O O Si O O O O O O O O O O Si O Si O Si O O O O O Si O O O O O Hf O Hf Hf Hf Hf O O O O Hf O O Hf O O Hf O O Hf O O Hf O O O Hf O O O O Hf O Hf Hf O O O Hf O Hf O Hf O Hf O O Hf O O O O O O O O O O Hf Hf O Hf O Hf O O Hf O O Ca O Al O Al Al Al Al O O O Al O O O O Ca O", "tags": "0001011001011100000101101101110001101010100110110100101011000011010100011111211122112121222222122211211121212212221112121112222121121121221221121111111111111111111", "positions_angstrom": [[5.747, 2.725, 7.512], [1.735, 3.892, 5.543], [0.318, 4.396, 7.689], [6.186, 3.172, 8.985], [6.294, 5.914, 7.372], [4.571, 4.067, 11.251], [1.169, 3.661, 9.931], [0.259, 4.372, 6.062], [9.318, 0.576, 5.281], [7.794, 5.841, 13.739], [5.131, 6.697, 5.276], [9.647, 9.682, 10.501], [0.393, 4.952, 9.235], [4.726, 10.5, 15.025], [8.843, 1.992, 5.941], [10.344, 5.91, 5.659], [7.461, 5.685, 8.474], [9.013, 8.357, 5.921], [1.593, 8.544, 7.645], [6.993, 8.154, 10.294], [6.5, 4.325, 5.321], [5.757, 8.888, 9.528], [0.931, 2.548, 12.391], [5.953, 2.95, 5.922], [2.895, 8.864, 11.785], [6.77, 8.252, 11.885], [3.918, 0.04, 8.508], [9.562, 5.205, 10.082], [2.78, 6.023, 12.619], [4.314, 8.991, 8.847], [9.634, 3.344, 5.451], [9.035, 6.769, 6.123], [1.346, 0.962, 8.314], [4.33, 1.586, 15.36], [0.808, 9.863, 18.113], [6.416, 5.857, 5.742], [2.08, 10.074, 12.461], [2.049, 9.017, 6.163], [6.556, 1.973, 10.004], [10.226, 0.905, 8.344], [7.081, 6.55, 9.84], [4.352, 7.884, 7.614], [3.193, 3.701, 6.271], [1.407, 6.215, 9.246], [6.894, 6.388, 14.898], [0.735, 9.336, 5.305], [3.173, 8.652, 10.075], [4.187, 5.507, 11.905], [9.304, 1.963, 7.51], [6.597, 1.98, 11.651], [8.743, 6.346, 7.696], [9.842, 10.011, 7.618], [9.44, 9.927, 12.081], [4.4, 3.028, 5.358], [8.344, 8.916, 9.892], [3.531, 5.275, 6.752], [5.046, 4.119, 9.691], [2.265, 7.406, 11.989], [7.236, 1.981, 5.606], [2.794, 10.474, 6.27], [9.833, 9.723, 6.018], [7.792, 6.409, 5.168], [1.716, 3.532, 11.41], [5.867, 3.434, 12.032], [3.943, 6.858, 6.378], [9.735, 0.702, 9.866], [7.516, 4.09, 8.791], [0.453, 8.826, 10.25], [2.828, 7.73, 5.565], [3.059, 2.506, 7.393], [2.815, 0.906, 7.623], [5.914, 0.653, 12.2], [4.151, 9.024, 12.9], [2.19, 2.217, 19.073], [5.452, 5.505, 15.057], [2.21, 5.1, 18.713], [0.424, 5.334, 22.402], [0.432, 7.443, 17.163], [6.193, 9.46, 13.341], [0.3, 1.139, 18.777], [2.175, 7.998, 21.297], [7.423, 5.335, 22.402], [7.638, 0.04, 14.181], [9.764, 9.826, 15.794], [7.424, 6.587, 20.818], [0.73, 1.761, 16.946], [9.173, 7.998, 21.3], [5.599, 2.53, 19.215], [7.422, 3.863, 21.014], [5.67, 2.747, 21.304], [0.422, 9.113, 21.014], [9.172, 4.187, 22.829], [7.425, 0.082, 22.408], [7.421, 1.336, 20.826], [5.951, 0.434, 17.899], [0.423, 0.082, 22.408], [5.678, 9.435, 22.829], [2.173, 4.185, 22.832], [2.032, 3.516, 17.174], [3.107, 1.569, 14.203], [7.426, 9.116, 21.011], [5.554, 7.673, 19.149], [7.339, 6.699, 18.611], [5.784, 5.242, 18.443], [5.668, 1.379, 22.78], [7.644, 3.102, 17.305], [2.171, 6.627, 22.77], [0.389, 6.169, 18.712], [5.673, 6.63, 22.772], [3.922, 5.334, 22.4], [5.978, 4.223, 16.646], [3.92, 3.861, 21.012], [9.171, 9.434, 22.832], [9.175, 1.377, 22.78], [9.12, 0.853, 13.296], [9.267, 7.752, 19.229], [2.204, 8.646, 17.313], [2.17, 1.375, 22.783], [9.383, 8.95, 17.481], [5.67, 4.189, 22.826], [4.104, 1.139, 18.666], [3.735, 7.25, 16.817], [3.584, 9.837, 18.086], [2.171, 2.744, 21.307], [0.423, 6.586, 20.817], [3.923, 6.587, 20.817], [2.176, 9.432, 22.827], [7.556, 8.24, 17.353], [9.176, 6.628, 22.774], [8.108, 2.242, 12.241], [2.246, 7.61, 19.126], [0.423, 1.334, 20.825], [8.898, 5.354, 18.838], [0.195, 4.4, 17.447], [9.171, 2.747, 21.306], [3.953, 6.208, 18.706], [3.92, 1.336, 20.825], [5.676, 7.998, 21.298], [3.856, 4.672, 16.857], [3.925, 0.082, 22.407], [3.928, 9.114, 21.014], [8.908, 0.197, 18.479], [7.348, 1.535, 18.672], [0.423, 3.862, 21.015], [0.251, 1.37, 14.433], [8.167, 4.961, 11.741], [3.296, 3.089, 11.38], [0.634, 0.357, 15.796], [1.659, 4.936, 12.252], [9.103, 3.898, 17.94], [3.82, 5.936, 15.565], [3.079, 10.209, 13.974], [1.548, 2.508, 14.019], [9.298, 2.602, 19.169], [1.854, 3.691, 15.243], [7.38, 5.794, 16.438], [1.457, 7.911, 9.23], [5.495, 2.672, 15.391], [2.905, 6.27, 14.195], [3.569, 1.87, 16.823], [6.362, 7.936, 14.828], [5.54, 9.028, 16.827], [2.084, 9.809, 15.488]]}, "structure_after_r2SCAN": {"cell_angstrom": [10.5, 10.5, 28.0], "elements": "O O O Si O Si O Si O O O Si Si O Si O Si O O Si O O O Si Si O O O Si Si O Si O Si O Si O Si O Si O O Si O Si O O O O Si O O O O O O O O O O Si O Si O Si O O O O O Si O O O O O Hf O Hf Hf Hf Hf O O O O Hf O O Hf O O Hf O O Hf O O Hf O O O Hf O O O O Hf O Hf Hf O O O Hf O Hf O Hf O Hf O O Hf O O O O O O O O O O Hf Hf O Hf O Hf O O Hf O O Ca O Al O Al Al Al Al O O O Al O O O O Ca O", "tags": "0001011001011100000101101101110001101010100110110100101011000011010100011111211122112121222222122211211121212212221112121112222121121121221221121111111111111111111", "positions_angstrom": [[5.747, 2.725, 7.512], [1.735, 3.892, 5.543], [0.318, 4.396, 7.689], [6.206, 3.138, 8.981], [6.294, 5.914, 7.372], [4.535, 3.887, 11.25], [1.143, 3.548, 9.877], [0.259, 4.372, 6.062], [9.318, 0.576, 5.281], [7.817, 5.536, 13.588], [5.131, 6.697, 5.276], [9.618, 9.591, 10.403], [0.442, 4.906, 9.224], [4.781, 10.092, 14.91], [8.843, 1.992, 5.941], [10.344, 5.91, 5.659], [7.461, 5.685, 8.474], [9.013, 8.357, 5.921], [1.593, 8.544, 7.645], [6.986, 8.108, 10.25], [6.5, 4.325, 5.321], [5.707, 8.85, 9.575], [0.912, 2.295, 12.284], [5.953, 2.95, 5.922], [2.889, 8.64, 11.687], [6.858, 8.133, 11.848], [3.918, 0.04, 8.508], [9.619, 5.189, 10.06], [2.712, 5.815, 12.574], [4.298, 8.981, 8.829], [9.634, 3.344, 5.451], [9.035, 6.769, 6.123], [1.346, 0.962, 8.314], [4.392, 1.174, 15.212], [0.835, 9.259, 18.051], [6.416, 5.857, 5.742], [2.068, 9.8, 12.427], [2.049, 9.017, 6.163], [6.576, 1.908, 9.97], [10.226, 0.905, 8.344], [7.068, 6.512, 9.829], [4.352, 7.884, 7.614], [3.193, 3.701, 6.271], [1.497, 6.132, 9.245], [6.873, 6.028, 14.726], [0.735, 9.336, 5.305], [3.135, 8.557, 10.008], [4.141, 5.306, 11.925], [9.304, 1.963, 7.51], [6.574, 1.82, 11.615], [8.743, 6.346, 7.696], [9.842, 10.011, 7.618], [9.364, 9.76, 11.992], [4.4, 3.028, 5.358], [8.297, 8.889, 9.764], [3.531, 5.275, 6.752], [5.058, 4.04, 9.72], [2.249, 7.189, 11.897], [7.236, 1.981, 5.606], [2.794, 10.474, 6.27], [9.833, 9.723, 6.018], [7.792, 6.409, 5.168], [1.676, 3.344, 11.348], [5.78, 3.207, 12.059], [3.943, 6.858, 6.378], [9.744, 0.646, 9.865], [7.516, 4.09, 8.791], [0.411, 8.71, 10.189], [2.828, 7.73, 5.565], [3.059, 2.506, 7.393], [2.815, 0.906, 7.623], [5.965, 0.448, 12.154], [4.192, 8.756, 12.744], [2.24, 1.649, 18.917], [5.453, 5.104, 14.869], [2.252, 4.527, 18.538], [0.472, 4.705, 22.218], [0.487, 6.878, 16.979], [6.232, 9.251, 13.312], [0.346, 0.566, 18.588], [2.223, 7.369, 21.113], [7.471, 4.706, 22.218], [7.684, -0.178, 14.16], [9.86, 9.285, 15.645], [7.472, 5.958, 20.634], [0.842, 1.184, 16.778], [9.221, 7.369, 21.116], [5.654, 1.955, 19.052], [7.469, 3.234, 20.83], [5.718, 2.118, 21.12], [0.47, 8.484, 20.83], [9.22, 3.558, 22.645], [7.472, -0.547, 22.224], [7.469, 0.707, 20.642], [5.982, -0.104, 17.71], [0.471, -0.548, 22.224], [5.726, 8.806, 22.645], [2.221, 3.556, 22.647], [2.092, 2.993, 17.02], [3.153, 1.163, 14.091], [7.474, 8.487, 20.826], [5.595, 7.103, 18.973], [7.39, 6.153, 18.42], [5.84, 4.681, 18.276], [5.716, 0.75, 22.596], [7.674, 2.586, 17.111], [2.219, 5.998, 22.585], [0.422, 5.6, 18.517], [5.721, 6.001, 22.588], [3.97, 4.705, 22.216], [6.034, 3.773, 16.437], [3.968, 3.232, 20.828], [9.219, 8.804, 22.648], [9.223, 0.748, 22.596], [9.089, 0.688, 13.189], [9.324, 7.164, 19.042], [2.222, 8.108, 17.144], [2.218, 0.746, 22.598], [9.438, 8.403, 17.305], [5.718, 3.56, 22.642], [4.145, 0.593, 18.495], [3.781, 6.745, 16.693], [3.604, 9.305, 17.927], [2.219, 2.115, 21.122], [0.471, 5.957, 20.632], [3.971, 5.958, 20.632], [2.224, 8.803, 22.643], [7.594, 7.74, 17.221], [9.223, 5.999, 22.59], [8.085, 2.116, 12.196], [2.288, 7.033, 18.948], [0.471, 0.705, 20.64], [8.93, 4.788, 18.631], [0.232, 3.825, 17.279], [9.219, 2.118, 21.121], [3.996, 5.647, 18.519], [3.968, 0.706, 20.64], [5.724, 7.369, 21.113], [3.916, 4.19, 16.684], [3.973, -0.547, 22.223], [3.976, 8.485, 20.829], [8.945, -0.344, 18.274], [7.388, 0.989, 18.46], [0.471, 3.232, 20.83], [0.293, 0.969, 14.287], [8.225, 4.732, 11.606], [3.257, 2.905, 11.326], [0.678, -0.143, 15.557], [1.593, 4.724, 12.22], [9.145, 3.325, 17.762], [3.817, 5.468, 15.402], [3.131, 9.815, 13.878], [1.599, 2.099, 13.865], [9.338, 2.035, 18.984], [1.934, 3.264, 15.102], [7.378, 5.367, 16.252], [1.447, 7.827, 9.177], [5.556, 2.251, 15.182], [2.838, 6.036, 14.157], [3.661, 1.422, 16.684], [6.353, 7.581, 14.702], [5.548, 8.48, 16.722], [2.149, 9.34, 15.359]]}, "run_times": ["melt and quench of 2 cells with the learned potential PET-MAD, 64 runs (163 atoms): 1,989 to 5,285 s each on 4 vCPUs (AMD EPYC, Intel Xeon).", "r²SCAN relaxation, 127 runs (163 atoms): 100 to 832 s each on 16 vCPUs (AMD EPYC, Intel Xeon).", "HSE06 single point, 4 runs (163 atoms): 403 to 799 s each on 16 vCPUs (AMD EPYC, Intel Xeon)."]}